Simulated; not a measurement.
{"series": "Core levels of the products of the adsorption of MoO2Cl2 on H-ended Si", "what_changes": "the face", "about": "These values are gathered from the members' own records, and the series may have further members that aren't given here. A pair of members is compared in the methods that have both. The methods disagree on it if two put it in opposite orders, each by more than any stated margin, and it's otherwise too close to tell if one is within that margin. Signs are counted likewise. A percentage is null where the mean size is within the margin. Agreement between methods doesn't show that they're right.", "quantities": [{"quantity": "Mo 3d5/2 binding energy from the clean face's vacuum level, in eV", "methods_and_checks": ["Plane-wave PAW DFT in VASP 6.6.1, as the difference of total energies with and without a core hole, corrected on a surface for the hole's periodic images. Each functional takes the same structure, which r²SCAN+rVV10 in our DFT code relaxed, mostly from a learned potential's proposal. Each element's binding energies are tied to one measured line, so the functionals' agreement on their size shows little, and it's their changes between members that test them. The runs have a frozen core, and on our test molecules r²SCAN's 2p shifts of Al, Si, P and S were on average 6 to 7% larger than all-electron PySCF's, by up to 0.6 eV, and some metals' were off by as large a share or more. A small shift whose initial- and final-state parts nearly cancel can be off by a larger one. A member with unlike atoms of an element gives the sort that its note names. Unless the quantity names an element, that atom can be of another element from one member to the next, as the one that binds comes first. Outside metals each face has its own zero, its vacuum level, so a change of binding energy between faces includes that of their potentials, and spectra wouldn't show it as it stands. Members can differ in their site and coverage, and their own records have the known errors."], "members": [{"member": "Si(100)-(2×1), with one H on each dimer atom", "note": "3d5/2 of Mo in Cl2HMoO, bonded to O, H and 2 Cl, and to Si of the surface; its own record has a doubt; its sort is unchecked against measurements. Its energy was slow to settle, probably as electrons drifted into a level that the hole pulls down, so every functional's value may include some or all of that transfer.", "r²SCAN": 234.88, "HSE06": 235.47, "PBEsol": 234.44}, {"member": "Si(110), with one H on each top Si atom", "note": "3d5/2 of Mo in Cl2HMoO2, bonded to 2 O, H and 2 Cl; its own record has a doubt; its sort is unchecked against measurements. Its energy was slow to settle, probably as electrons drifted into a level that the hole pulls down, so every functional's value may include some or all of that transfer.", "r²SCAN": 235.66, "HSE06": 236.34, "PBEsol": 235.34}, {"member": "Si(111), with one H on each top Si atom", "note": "3d5/2 of Mo in Cl2HMoO2, bonded to 2 O, H and 2 Cl, and to Si of the surface; its own record has a doubt; its sort is unchecked against measurements. Its energy was slow to settle, probably as electrons drifted into a level that the hole pulls down, so every functional's value may include some or all of that transfer.", "r²SCAN": 234.75, "HSE06": 235.1, "PBEsol": 234.45}], "agreement": {"margin": 0.1, "all methods": {"on_each_member's_sign": {"agree": 3, "disagree": 0}, "on_each_pair's_order": {"agree": 2, "disagree": 0, "too_close_to_tell": 1}}, "HSE06 against r²SCAN": {"on_each_member's_sign": {"agree": 3, "disagree": 0}, "on_each_pair's_order": {"agree": 3, "disagree": 0}, "mean_difference": 0.54, "mean_absolute_difference_as_percent_of_the_mean_size": 0.2, "mean_absolute_difference_in_changes_between_members_as_percent_of_their_mean_size": 36.3}, "PBEsol against r²SCAN": {"on_each_member's_sign": {"agree": 3, "disagree": 0}, "on_each_pair's_order": {"agree": 2, "disagree": 0, "too_close_to_tell": 1}, "mean_difference": -0.353, "mean_absolute_difference_as_percent_of_the_mean_size": 0.2, "mean_absolute_difference_in_changes_between_members_as_percent_of_their_mean_size": 15.4}}}, {"quantity": "shift from free MoO2Cl2's Mo bonded to 2 O and 2 Cl, in eV", "methods_and_checks": ["Plane-wave PAW DFT in VASP 6.6.1, as the difference of total energies with and without a core hole, corrected on a surface for the hole's periodic images. Each functional takes the same structure, which r²SCAN+rVV10 in our DFT code relaxed, mostly from a learned potential's proposal. Each element's binding energies are tied to one measured line, so the functionals' agreement on their size shows little, and it's their changes between members that test them. The runs have a frozen core, and on our test molecules r²SCAN's 2p shifts of Al, Si, P and S were on average 6 to 7% larger than all-electron PySCF's, by up to 0.6 eV, and some metals' were off by as large a share or more. A small shift whose initial- and final-state parts nearly cancel can be off by a larger one. A member with unlike atoms of an element gives the sort that its note names. Unless the quantity names an element, that atom can be of another element from one member to the next, as the one that binds comes first. Outside metals each face has its own zero, its vacuum level, so a change of binding energy between faces includes that of their potentials, and spectra wouldn't show it as it stands. Members can differ in their site and coverage, and their own records have the known errors."], "members": [{"member": "Si(100)-(2×1), with one H on each dimer atom", "note": "3d5/2 of Mo in Cl2HMoO, bonded to O, H and 2 Cl, and to Si of the surface; counted from free MoO2Cl2's Mo bonded to 2 O and 2 Cl; its own record has a doubt; its sort is unchecked against measurements. Its energy was slow to settle, probably as electrons drifted into a level that the hole pulls down, so every functional's value may include some or all of that transfer.", "r²SCAN": -4.73, "HSE06": -4.81, "PBEsol": -4.7}, {"member": "Si(110), with one H on each top Si atom", "note": "3d5/2 of Mo in Cl2HMoO2, bonded to 2 O, H and 2 Cl; counted from free MoO2Cl2's Mo bonded to 2 O and 2 Cl; its own record has a doubt; its sort is unchecked against measurements. Its energy was slow to settle, probably as electrons drifted into a level that the hole pulls down, so every functional's value may include some or all of that transfer.", "r²SCAN": -3.95, "HSE06": -3.93, "PBEsol": -3.8}, {"member": "Si(111), with one H on each top Si atom", "note": "3d5/2 of Mo in Cl2HMoO2, bonded to 2 O, H and 2 Cl, and to Si of the surface; counted from free MoO2Cl2's Mo bonded to 2 O and 2 Cl; its own record has a doubt; its sort is unchecked against measurements. Its energy was slow to settle, probably as electrons drifted into a level that the hole pulls down, so every functional's value may include some or all of that transfer.", "r²SCAN": -4.87, "HSE06": -5.18, "PBEsol": -4.69}], "agreement": {"margin": 0.1, "all methods": {"on_each_member's_sign": {"agree": 3, "disagree": 0}, "on_each_pair's_order": {"agree": 2, "disagree": 0, "too_close_to_tell": 1}}, "HSE06 against r²SCAN": {"on_each_member's_sign": {"agree": 3, "disagree": 0}, "on_each_pair's_order": {"agree": 3, "disagree": 0}, "mean_difference": -0.123, "mean_absolute_difference_as_percent_of_the_mean_size": 3.0, "mean_absolute_difference_in_changes_between_members_as_percent_of_their_mean_size": 35.9}, "PBEsol against r²SCAN": {"on_each_member's_sign": {"agree": 3, "disagree": 0}, "on_each_pair's_order": {"agree": 2, "disagree": 0, "too_close_to_tell": 1}, "mean_difference": 0.12, "mean_absolute_difference_as_percent_of_the_mean_size": 2.7, "mean_absolute_difference_in_changes_between_members_as_percent_of_their_mean_size": 16.3}}}, {"quantity": "O 1s binding energy from the clean face's vacuum level, in eV", "methods_and_checks": ["Plane-wave PAW DFT in VASP 6.6.1, as the difference of total energies with and without a core hole, corrected on a surface for the hole's periodic images. Each functional takes the same structure, which r²SCAN+rVV10 in our DFT code relaxed, mostly from a learned potential's proposal. Each element's binding energies are tied to one measured line, so the functionals' agreement on their size shows little, and it's their changes between members that test them. The runs have a frozen core, and on our test molecules r²SCAN's 2p shifts of Al, Si, P and S were on average 6 to 7% larger than all-electron PySCF's, by up to 0.6 eV, and some metals' were off by as large a share or more. A small shift whose initial- and final-state parts nearly cancel can be off by a larger one. A member with unlike atoms of an element gives the sort that its note names. Unless the quantity names an element, that atom can be of another element from one member to the next, as the one that binds comes first. Outside metals each face has its own zero, its vacuum level, so a change of binding energy between faces includes that of their potentials, and spectra wouldn't show it as it stands. Members can differ in their site and coverage, and their own records have the known errors."], "members": [{"member": "Si(100)-(2×1), with one H on each dimer atom", "note": "1s of O, bonded to 2 Si of the surface; its sort is unchecked against measurements", "r²SCAN": 535.77, "HSE06": 535.71, "PBEsol": 535.8}, {"member": "Si(110), with one H on each top Si atom", "note": "1s of O in Cl2HMoO2, bonded to Mo, and to Si of the surface; its own record has a doubt; its sort is unchecked against measurements. Its energy was slow to settle, probably as electrons drifted into a level that the hole pulls down, so every functional's value may include some or all of that transfer. Its values, but for PBEsol's, are from a second start, which stops sooner, with less transfer of electrons, and where a transfer is real the first may be the better.", "HSE06": 536.11, "PBEsol": 536.15}, {"member": "Si(111), with one H on each top Si atom", "note": "1s of O in Cl2HMoO2, bonded to Mo, and to 2 Si of the surface; its sort is unchecked against measurements", "r²SCAN": 536.56, "HSE06": 536.5, "PBEsol": 536.62}]}, {"quantity": "shift from free MoO2Cl2's O bonded to Mo, in eV", "methods_and_checks": ["Plane-wave PAW DFT in VASP 6.6.1, as the difference of total energies with and without a core hole, corrected on a surface for the hole's periodic images. Each functional takes the same structure, which r²SCAN+rVV10 in our DFT code relaxed, mostly from a learned potential's proposal. Each element's binding energies are tied to one measured line, so the functionals' agreement on their size shows little, and it's their changes between members that test them. The runs have a frozen core, and on our test molecules r²SCAN's 2p shifts of Al, Si, P and S were on average 6 to 7% larger than all-electron PySCF's, by up to 0.6 eV, and some metals' were off by as large a share or more. A small shift whose initial- and final-state parts nearly cancel can be off by a larger one. A member with unlike atoms of an element gives the sort that its note names. Unless the quantity names an element, that atom can be of another element from one member to the next, as the one that binds comes first. Outside metals each face has its own zero, its vacuum level, so a change of binding energy between faces includes that of their potentials, and spectra wouldn't show it as it stands. Members can differ in their site and coverage, and their own records have the known errors."], "members": [{"member": "Si(100)-(2×1), with one H on each dimer atom", "note": "1s of O, bonded to 2 Si of the surface; counted from free MoO2Cl2's O bonded to Mo; its sort is unchecked against measurements", "r²SCAN": -2.62, "HSE06": -2.73, "PBEsol": -2.67}, {"member": "Si(110), with one H on each top Si atom", "note": "1s of O in Cl2HMoO2, bonded to Mo, and to Si of the surface; counted from free MoO2Cl2's O bonded to Mo; its own record has a doubt; its sort is unchecked against measurements. Its energy was slow to settle, probably as electrons drifted into a level that the hole pulls down, so every functional's value may include some or all of that transfer. Its values, but for PBEsol's, are from a second start, which stops sooner, with less transfer of electrons, and where a transfer is real the first may be the better.", "r²SCAN": -2.28, "HSE06": -2.33, "PBEsol": -2.32}, {"member": "Si(111), with one H on each top Si atom", "note": "1s of O in Cl2HMoO2, bonded to Mo, and to 2 Si of the surface; counted from free MoO2Cl2's O bonded to Mo; its sort is unchecked against measurements", "r²SCAN": -1.84, "HSE06": -1.94, "PBEsol": -1.85}], "agreement": {"margin": 0.1, "all methods": {"on_each_member's_sign": {"agree": 3, "disagree": 0}, "on_each_pair's_order": {"agree": 3, "disagree": 0}}, "HSE06 against r²SCAN": {"on_each_member's_sign": {"agree": 3, "disagree": 0}, "on_each_pair's_order": {"agree": 3, "disagree": 0}, "mean_difference": -0.0867, "mean_absolute_difference_as_percent_of_the_mean_size": 3.9, "mean_absolute_difference_in_changes_between_members_as_percent_of_their_mean_size": 7.7}, "PBEsol against r²SCAN": {"on_each_member's_sign": {"agree": 3, "disagree": 0}, "on_each_pair's_order": {"agree": 3, "disagree": 0}, "mean_difference": -0.0333, "mean_absolute_difference_as_percent_of_the_mean_size": 1.5, "mean_absolute_difference_in_changes_between_members_as_percent_of_their_mean_size": 5.1}}}, {"quantity": "Cl 2p3/2 binding energy from the clean face's vacuum level, in eV", "methods_and_checks": ["Plane-wave PAW DFT in VASP 6.6.1, as the difference of total energies with and without a core hole, corrected on a surface for the hole's periodic images. Each functional takes the same structure, which r²SCAN+rVV10 in our DFT code relaxed, mostly from a learned potential's proposal. Each element's binding energies are tied to one measured line, so the functionals' agreement on their size shows little, and it's their changes between members that test them. The runs have a frozen core, and on our test molecules r²SCAN's 2p shifts of Al, Si, P and S were on average 6 to 7% larger than all-electron PySCF's, by up to 0.6 eV, and some metals' were off by as large a share or more. A small shift whose initial- and final-state parts nearly cancel can be off by a larger one. A member with unlike atoms of an element gives the sort that its note names. Unless the quantity names an element, that atom can be of another element from one member to the next, as the one that binds comes first. Outside metals each face has its own zero, its vacuum level, so a change of binding energy between faces includes that of their potentials, and spectra wouldn't show it as it stands. Members can differ in their site and coverage, and their own records have the known errors."], "members": [{"member": "Si(100)-(2×1), with one H on each dimer atom", "note": "2p3/2 of Cl in Cl2HMoO, bonded to Mo; its own record has a doubt; its sort is unchecked against measurements. Its energy was slow to settle, probably as electrons drifted into a level that the hole pulls down, so every functional's value may include some or all of that transfer.", "r²SCAN": 203.69, "HSE06": 203.78, "PBEsol": 203.71}, {"member": "Si(110), with one H on each top Si atom", "note": "2p3/2 of Cl in Cl2HMoO2, bonded to Mo; its own record has a doubt; its sort is unchecked against measurements. Its energy was slow to settle, probably as electrons drifted into a level that the hole pulls down, so every functional's value may include some or all of that transfer.", "r²SCAN": 203.22, "HSE06": 203.37, "PBEsol": 203.29}, {"member": "Si(111), with one H on each top Si atom", "note": "2p3/2 of Cl in Cl2HMoO2, bonded to Mo; its sort is unchecked against measurements", "r²SCAN": 202.2, "HSE06": 202.08, "PBEsol": 202.35}], "agreement": {"margin": 0.1, "all methods": {"on_each_member's_sign": {"agree": 3, "disagree": 0}, "on_each_pair's_order": {"agree": 3, "disagree": 0}}, "HSE06 against r²SCAN": {"on_each_member's_sign": {"agree": 3, "disagree": 0}, "on_each_pair's_order": {"agree": 3, "disagree": 0}, "mean_difference": 0.04, "mean_absolute_difference_as_percent_of_the_mean_size": 0.1, "mean_absolute_difference_in_changes_between_members_as_percent_of_their_mean_size": 18.1}, "PBEsol against r²SCAN": {"on_each_member's_sign": {"agree": 3, "disagree": 0}, "on_each_pair's_order": {"agree": 3, "disagree": 0}, "mean_difference": 0.08, "mean_absolute_difference_as_percent_of_the_mean_size": 0.0, "mean_absolute_difference_in_changes_between_members_as_percent_of_their_mean_size": 8.7}}}, {"quantity": "shift from free MoO2Cl2's Cl bonded to Mo, in eV", "methods_and_checks": ["Plane-wave PAW DFT in VASP 6.6.1, as the difference of total energies with and without a core hole, corrected on a surface for the hole's periodic images. Each functional takes the same structure, which r²SCAN+rVV10 in our DFT code relaxed, mostly from a learned potential's proposal. Each element's binding energies are tied to one measured line, so the functionals' agreement on their size shows little, and it's their changes between members that test them. The runs have a frozen core, and on our test molecules r²SCAN's 2p shifts of Al, Si, P and S were on average 6 to 7% larger than all-electron PySCF's, by up to 0.6 eV, and some metals' were off by as large a share or more. A small shift whose initial- and final-state parts nearly cancel can be off by a larger one. A member with unlike atoms of an element gives the sort that its note names. Unless the quantity names an element, that atom can be of another element from one member to the next, as the one that binds comes first. Outside metals each face has its own zero, its vacuum level, so a change of binding energy between faces includes that of their potentials, and spectra wouldn't show it as it stands. Members can differ in their site and coverage, and their own records have the known errors."], "members": [{"member": "Si(100)-(2×1), with one H on each dimer atom", "note": "2p3/2 of Cl in Cl2HMoO, bonded to Mo; counted from free MoO2Cl2's Cl bonded to Mo; its own record has a doubt; its sort is unchecked against measurements. Its energy was slow to settle, probably as electrons drifted into a level that the hole pulls down, so every functional's value may include some or all of that transfer.", "r²SCAN": -2.85, "HSE06": -2.81, "PBEsol": -2.85}, {"member": "Si(110), with one H on each top Si atom", "note": "2p3/2 of Cl in Cl2HMoO2, bonded to Mo; counted from free MoO2Cl2's Cl bonded to Mo; its own record has a doubt; its sort is unchecked against measurements. Its energy was slow to settle, probably as electrons drifted into a level that the hole pulls down, so every functional's value may include some or all of that transfer.", "r²SCAN": -3.33, "HSE06": -3.22, "PBEsol": -3.28}, {"member": "Si(111), with one H on each top Si atom", "note": "2p3/2 of Cl in Cl2HMoO2, bonded to Mo; counted from free MoO2Cl2's Cl bonded to Mo; its sort is unchecked against measurements", "r²SCAN": -4.34, "HSE06": -4.51, "PBEsol": -4.22}], "agreement": {"margin": 0.1, "all methods": {"on_each_member's_sign": {"agree": 3, "disagree": 0}, "on_each_pair's_order": {"agree": 3, "disagree": 0}}, "HSE06 against r²SCAN": {"on_each_member's_sign": {"agree": 3, "disagree": 0}, "on_each_pair's_order": {"agree": 3, "disagree": 0}, "mean_difference": -0.00667, "mean_absolute_difference_as_percent_of_the_mean_size": 3.0, "mean_absolute_difference_in_changes_between_members_as_percent_of_their_mean_size": 18.8}, "PBEsol against r²SCAN": {"on_each_member's_sign": {"agree": 3, "disagree": 0}, "on_each_pair's_order": {"agree": 3, "disagree": 0}, "mean_difference": 0.0567, "mean_absolute_difference_as_percent_of_the_mean_size": 1.6, "mean_absolute_difference_in_changes_between_members_as_percent_of_their_mean_size": 8.1}}}, {"quantity": "shift from the substrate's own line, of a surface atom that the species has changed, in eV", "methods_and_checks": ["Plane-wave PAW DFT in VASP 6.6.1, as the difference of total energies with and without a core hole, corrected on a surface for the hole's periodic images. Each functional takes the same structure, which r²SCAN+rVV10 in our DFT code relaxed, mostly from a learned potential's proposal. Each element's binding energies are tied to one measured line, so the functionals' agreement on their size shows little, and it's their changes between members that test them. The runs have a frozen core, and on our test molecules r²SCAN's 2p shifts of Al, Si, P and S were on average 6 to 7% larger than all-electron PySCF's, by up to 0.6 eV, and some metals' were off by as large a share or more. A small shift whose initial- and final-state parts nearly cancel can be off by a larger one. A member with unlike atoms of an element gives the sort that its note names. Unless the quantity names an element, that atom can be of another element from one member to the next, as the one that binds comes first. Outside metals each face has its own zero, its vacuum level, so a change of binding energy between faces includes that of their potentials, and spectra wouldn't show it as it stands. Members can differ in their site and coverage, and their own records have the known errors."], "members": [{"member": "Si(100)-(2×1), with one H on each dimer atom", "note": "2p3/2 of surface Si bonded to 2 Si, and to O and Mo of the species; its sort is unchecked against measurements", "r²SCAN": 1.13, "HSE06": 1.21, "PBEsol": 0.99}, {"member": "Si(110), with one H on each top Si atom", "note": "2p3/2 of surface Si bonded to 3 Si, and to O of the species; its sort is unchecked against measurements", "r²SCAN": 0.95, "HSE06": 0.96, "PBEsol": 0.84}, {"member": "Si(111), with one H on each top Si atom", "note": "2p3/2 of surface Si bonded to H and 2 Si, and to O of the species; its sort is unchecked against measurements", "r²SCAN": 0.97, "HSE06": 0.94, "PBEsol": 0.83}], "agreement": {"margin": 0.1, "all methods": {"on_each_member's_sign": {"agree": 3, "disagree": 0}, "on_each_pair's_order": {"agree": 2, "disagree": 0, "too_close_to_tell": 1}}, "HSE06 against r²SCAN": {"on_each_member's_sign": {"agree": 3, "disagree": 0}, "on_each_pair's_order": {"agree": 2, "disagree": 0, "too_close_to_tell": 1}, "mean_difference": 0.02, "mean_absolute_difference_as_percent_of_the_mean_size": 3.9, "mean_absolute_difference_in_changes_between_members_as_percent_of_their_mean_size": 61.1}, "PBEsol against r²SCAN": {"on_each_member's_sign": {"agree": 3, "disagree": 0}, "on_each_pair's_order": {"agree": 2, "disagree": 0, "too_close_to_tell": 1}, "mean_difference": -0.13, "mean_absolute_difference_as_percent_of_the_mean_size": 12.8, "mean_absolute_difference_in_changes_between_members_as_percent_of_their_mean_size": 16.7}}}]}